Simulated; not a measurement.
{"formula": "ScSnTe3", "space_group": "P2_1/m", "property": "relaxed structure and formation energy", "method": {"name": "r²SCAN+rVV10", "program": "dft", "known_error": "On layered crystals in our tests, it missed measured formation enthalpies by 0.08 eV per atom and volumes by 1.9% on average. Its competing phases and elements may have used any of our builds. Put on one zero, their energies agreed within 0.13 meV per atom in nine of ten, but about one magnetic run in fifty ended in another state."}, "notes": ["The values with spin–orbit coupling rest on a further run, with no atom moved. All the others leave it out.", "The hull is built from a list of measured and predicted phases of these elements, in the same method. Most of those were relaxed by a learned potential and then loosely by DFT, which in a few left the potential's cell as it was.", "In our tests the cohesive energies of 22 transition metals missed by 0.4 eV per atom on average, and a compound carries its elements' errors in proportion.", "The states at the Fermi level are averaged over about 0.1 eV.", "A label such as Te1 counts that element's sites, in the structure's order.", "The formation energy is relative to hcp Sc (ferromagnetic in r²SCAN+rVV10, unlike the real metal; the moments lower that metal by about 40 meV per Sc atom), grey Sn and trigonal Te.", "Our list of phases has no other structure of this formula, so none was compared."], "structure": {"cell": {"a": 7.439, "b": 4.144, "c": 10.272, "beta": 90.45}, "sites": [["Sc", "2e", 0.0728, 0.25, 0.3272], ["Sn", "2e", 0.4257, 0.25, 0.705], ["Te", "2e", 0.0805, 0.25, 0.8332], ["Te", "2e", 0.3828, 0.25, 0.1545], ["Te", "2e", 0.7593, 0.25, 0.5022]], "relaxed_in": "r²SCAN+rVV10", "before_relaxation": {"source": "a calculated one from the Alexandria database", "space_group": "P2_1/m", "cell": {"a": 7.54, "b": 4.142, "c": 10.636, "beta": 91.8}, "sites": [["Sc", "2e", 0.0681, 0.25, 0.333], ["Sn", "2e", 0.4341, 0.25, 0.7028], ["Te", "2e", 0.0891, 0.25, 0.825], ["Te", "2e", 0.3641, 0.25, 0.1606], ["Te", "2e", 0.7606, 0.25, 0.5007]]}}, "values": {"formation_energy_eV_per_atom": -0.789, "energy_above_hull_meV_per_atom": 49, "cohesive_energy_eV_per_atom": 3.83, "band_gap_eV": 0.0, "states_at_fermi_level_per_eV_per_atom": 0.36, "unenhanced_sommerfeld_coefficient_mJ_per_K2_per_mol_of_atoms": 0.84, "density_g_per_cm3": 5.73, "volume_Å3_per_atom": 31.67, "magnetic_order": "none", "formation_energy_with_spin_orbit_eV_per_atom": -0.785, "band_gap_with_spin_orbit_eV": 0.0, "states_at_fermi_level_with_spin_orbit_per_eV_per_atom": 0.4, "dimensions_of_bonding": 2, "is_polar": false, "nearest_neighbours_Å": {"Sc–Te": 2.88, "Sn–Te": 2.89}, "neighbours": {"Sc": "6 Te at 2.88 to 2.98 Å [ScTe₆ octahedron]", "Sn": "6 Te (3 at 2.89 to 2.90 and 3 at 3.25 to 3.27 Å)", "Te1": "2 Sc at 2.88 Å and 1 Sn at 2.90 Å", "Te2": "2 Sn at 2.89 Å and 1 Sc at 2.92 Å", "Te3": "3 Sc (1 at 2.96 and 2 at 2.98 Å) and 3 Sn (1 at 3.25 and 2 at 3.27 Å)"}, "lowest_mixture_of_other_formulas": [{"formula": "Sc2Te3", "space_group": "Fddd", "share_of_atoms": 0.5, "formation_energy_eV_per_atom": -1.442, "structure_is_from": "the Materials Project"}, {"formula": "Sn3Te4", "space_group": "R-3m", "share_of_atoms": 0.467, "formation_energy_eV_per_atom": -0.252, "structure_is_from": "Alexandria"}, {"formula": "Te", "share_of_atoms": 0.033}], "energy_above_that_mixture_meV_per_atom": 49}, "notes_on_the_results": {"notes": ["DFT reaches this structure both by itself and after a learned potential has taken the relaxation's first steps. No distortion of lower symmetry was looked for, except any that an order of spins or orbitals brings, so the crystal may be unstable against one.", "Through its 6 Te, Sc shares edges with 4 Sc and 5 Sn, and corners with 3 Sn. Through its 6 Te, Sn shares edges with 5 Sc and 4 Sn, and corners with 3 Sc.", "The strongest bonds, judged by their lengths, form layers, and the shortest contact between those is Te–Te at 3.98 Å.", "No lower state came from starting with parallel or opposed spins."]}, "run_times": {"relaxation_and_ground_state": ["The learned potential PET-MAD, first guess at the structure, which DFT may not use (10 atoms): 19 s on 4 vCPUs (AMD EPYC).", "r²SCAN+rVV10 single point, 2 runs (10 atoms, 30 k-points, spin-polarised): 19 to 20 s each on 4 vCPUs (AMD EPYC).", "r²SCAN+rVV10 single point, 11 runs (light settings): from 6 s (10 atoms, 120 k-points) to 35 s (20 atoms, 60 k-points, spin-polarised) on 16 vCPUs (AMD EPYC), summing to 2.7 min.", "r²SCAN+rVV10 relaxation, 4 runs (10 atoms): from 9 s (48 k-points, 6 steps) to 34 s (120 k-points, 8 steps) on 16 vCPUs (AMD EPYC), summing to 72 s.", "r²SCAN+rVV10 single point with band energies (10 atoms, 144 k-points, bands at 211 k-points): 17 s on 16 vCPUs (AMD EPYC).", "r²SCAN+rVV10 single point with density of states (10 atoms, 72 k-points, 576-point k-mesh for the density of states): 13 s on 16 vCPUs (AMD EPYC).", "r²SCAN+rVV10+SOC single point with density of states (10 atoms, 72 k-points, 576-point k-mesh for the density of states): 49 s on 16 vCPUs (AMD EPYC).", "Together these used 88 vCPU-minutes."]}}